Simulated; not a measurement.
{"formula": "BaTe", "space_group": "Fm-3m", "property": "point defect", "of": {"defect": "O on Te's site"}, "method": {"name": "DD-RSH-CAM supercell at one k-point, with the atoms held where r²SCAN+rVV10 left them after a search in PBEsol, and corrected for its size", "program": "VASP 6.6.1, with our DFT code for the band gap and the permittivities, and pydefect 0.10.1 for the correction", "known_error": "This sort of defect wasn't checked systematically, but donors' levels deeper than 0.1 eV were 0.4 eV from measured ones on average, and anion vacancies' 0.2 eV."}, "notes": ["Charges from +2 to −2 were calculated, in a supercell of 54 atoms whose images lie 14.9 Å apart. There, at one mean-value k-point, away from Γ, VASP relaxed 18 defect structures with PBEsol, and then, with r²SCAN+rVV10, the best at each charge that the defect held. A relaxation stops, often at its first step in the second functional, once it is predicted to gain under 4 meV more in the first or 8 meV in the second, and that gain is counted. One that runs out of steps may have up to 50 meV left. The size correction (after Kumagai and Oba) uses a static permittivity of 11.1.", "The remaining notes are on the crystal's structure and ground state.", "The gap in r²SCAN+rVV10 is typically 20 to 30% too narrow, by our tests.", "With spin–orbit coupling a gap in r²SCAN+rVV10 is usually too narrow, so it needn't be nearer the real one than the gap without."], "caution": "Some of these results are doubtful; see the notes after them.", "structure": {"cell": {"a": 7.016}, "sites": [["Ba", "4a", 0, 0, 0], ["Te", "4b", 0.5, 0.5, 0.5]], "relaxed_in": "r²SCAN+rVV10", "starting_structure": "a measured one from the Crystallography Open Database"}, "values": {"host_band_gap_eV": 2.76, "stable_charges": [2, 0], "transition_levels": [{"charges": "+2/0", "above_valence_band_eV": 0.57, "below_conduction_band_eV": 2.19}]}, "ground_state": {"method": "r²SCAN+rVV10", "program": "our DFT code", "energy_above_hull_meV_per_atom": 0, "magnetic_order": "none"}, "notes_on_the_results": {"notes": ["VASP then ran DD-RSH-CAM on three of the defect's structures and on the perfect cell, with the atoms held. Those are the states that were stable in r²SCAN or might become so, and the hybrid hasn't tested any other charge. The valence-band top is the perfect cell's highest level, moved by r²SCAN's step from its k-point to the true top, and the gap of 2.8 eV is DD-RSH-CAM's by our DFT code. These values leave out spin–orbit coupling, which narrows the ground state's gap by 0.26 eV. DD-RSH-CAM's share of exact exchange falls from 100% at short range to 19% at long range, which is the inverse of the crystal's electronic permittivity, and is half way between at 0.4 Å.", "As the Fermi level rises through the gap, the defect's charge goes from +2 to 0. (+2/0) lies 0.57 eV above the valence-band top and 2.19 eV below the conduction-band bottom. It takes more than one electron at once (negative U), and there the charge +1 lies 0.87 eV higher. No negative state was found to be stable in the gap.", "Counting from the valence-band top, the study from r²SCAN+rVV10's energies, in HSE06's gap of 2.3 eV, has (+2/0) at 0.08 eV. That puts (+2/0) 2.22 eV below HSE06's conduction-band bottom.", "At a charge of 0, it has 3 Ba at 2.52 Å, where Te had 6 Ba at 3.51 Å (of which 3 Ba are now 4.42 Å away), and lies 1.1 Å off the site. At a charge of +2, it has 1 Te at 2.00 Å and 2 Ba at 2.57 Å, where Te had 6 Ba at 3.51 Å (of which 4 Ba are now 4.67 to 6.23 Å away), and lies 3.0 Å off the site.", "At a charge of +2, DD-RSH-CAM leaves a force of 0.8 eV/Å, net of any in the perfect cell, on an atom, so that state might gain up to some tenths of an eV by relaxing.", "At a charge of +2 it has moved so far that it is really an interstitial beside a vacancy. An electron that might trap itself beside it wasn't sought. Only the nearest neighbours are listed, so longer bonds may be left out."]}, "run_times": {"this_property": ["Our DFT code, r²SCAN DFPT permittivity and Born charges with their ground state (2 atoms, 6×6×6 k-mesh, further k-points of its own for the field's response): 15 s on 4 vCPUs (Intel Xeon).", "Our DFT code, RPA@r²SCAN dielectric matrix at one q-point with its ground state (2 atoms, 2×2×2 k-mesh, 775 empty bands, 150 eV screening cutoff): 5 s on 4 vCPUs (AMD EPYC).", "Our DFT code, DD-RSH-CAM single point (2 atoms, 5×5×5 k-mesh): 5 s on 16 vCPUs (AMD EPYC).", "Our DFT code, DD-RSH-CAM's screened stand-in single point with band energies (2 atoms, 5×5×5 k-mesh, bands at 1 k-point): 33 s on 16 vCPUs (Intel Xeon).", "Our DFT code, r²SCAN single point, 2 runs (2 atoms): 5 s (5×5×5 k-mesh) and 5 s (432 k-points) on 4 vCPUs (AMD EPYC).", "Our DFT code, r²SCAN single point with band energies, 4 runs (2 atoms): from 3 s (5×5×5 k-mesh, bands at 12 k-points) to 5 s (6×6×6 k-mesh, bands at 4 k-points) on 4 vCPUs, summing to 16 s.", "Our DFT code, HSE06 single point with band energies (2 atoms, 5×5×5 k-mesh, bands at 1 k-point): 9 s on 16 vCPUs (AMD EPYC).", "Our DFT code, r²SCAN DFPT Γ-point phonons, permittivity and Born charges with their ground state (2 atoms, 6×6×6 k-mesh, further k-points of its own for the field's response): 11 s on 4 vCPUs (Intel Xeon 6975P-C).", "pydefect, finite-size charge corrections, 20 runs: 2 to 5 s each on 4 vCPUs, summing to 61 s.", "Its runs, timed or not, include those on the perfect crystal, and the semilocal search for the defect's structures."]}}